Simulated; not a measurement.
{"formula": "TlIn2GaCl6", "space_group": "R3", "property": "relaxed structure and formation energy", "method": {"name": "r²SCAN+rVV10", "program": "our DFT code"}, "notes": ["A learned potential took the relaxation's first steps, and DFT finished it. No distortion of lower symmetry was looked for, except any that an order of spins or orbitals brings, so the crystal may be unstable against one.", "The values with spin–orbit coupling rest on a further run, with no atom moved. All the others leave it out. In our tests on six compounds, our DFT code and VASP differed by 0.01 eV per atom on average in the coupling's effect on the formation energy.", "The hull is built from a list of measured and predicted phases of these elements, in the same method. Most of those were relaxed by a learned potential and then loosely by DFT, which in a few left the potential's cell as it was.", "Without spin–orbit coupling, which lowers free atoms of Tl, Pb, Bi and Po, the cohesive energy is too high.", "A label such as In1 counts that element's sites, in the structure's order.", "The formation energy is relative to hcp Tl, fcc In, α-Ga and Cl₂ molecules.", "Our list of phases has no other structure of this formula, so none was compared.", "Without spin–orbit coupling, the gap in r²SCAN+rVV10 of a halide of Tl or Pb is typically about 10% too narrow."], "caution": "Some of these results are doubtful; see the notes after them.", "structure": {"cell": {"a": 7.643, "c": 17.302}, "sites": [["Tl", "3a", 0, 0, 0], ["In", "3a", 0, 0, 0.2366], ["In", "3a", 0, 0, 0.754], ["Ga", "3a", 0, 0, 0.5329], ["Cl", "9b", 0.0313, 0.6051, 0.9826], ["Cl", "9b", 0.0714, 0.399, 0.814]], "relaxed_in": "r²SCAN+rVV10", "before_relaxation": {"source": "a calculated one from the Alexandria database", "space_group": "R3", "cell": {"a": 7.505, "c": 20.137}, "sites": [["Tl", "3a", 0, 0, 0], ["In", "3a", 0, 0, 0.2068], ["In", "3a", 0, 0, 0.721], ["Ga", "3a", 0, 0, 0.5179], ["Cl", "9b", 0.0235, 0.605, 0.9431], ["Cl", "9b", 0.0741, 0.3794, 0.7955]]}}, "values": {"formation_energy_eV_per_atom": -1.146, "energy_above_hull_meV_per_atom": 104, "cohesive_energy_eV_per_atom": 3.0, "band_gap_eV": 2.47, "gap_is_direct": false, "least_direct_gap_eV": 2.69, "density_g_per_cm3": 4.08, "volume_Å3_per_atom": 29.18, "magnetic_order": "none", "formation_energy_with_spin_orbit_eV_per_atom": -1.125, "band_gap_with_spin_orbit_eV": 2.46, "least_direct_gap_with_spin_orbit_eV": 2.68, "dimensions_of_bonding": 3, "is_polar": true, "nearest_neighbours_Å": {"In–Cl": 2.52, "Ga–Cl": 3.01, "Tl–Cl": 3.16}, "neighbours": {"Tl": "6 Cl (3 at 3.16 and 3 at 3.25 Å)", "In1": "6 Cl (3 at 2.52 and 3 at 2.55 Å) [InCl₆ octahedron, angles 84 to 96°]", "In2": "6 Cl (3 at 3.00 and 3 at 3.09 Å) [InCl₆ octahedron, angles 77 to 109°]", "Ga": "6 Cl (3 at 3.01 and 3 at 3.22 Å)", "Cl1": "2 In at 2.52 and 3.09 Å, 1 Tl at 3.16 Å and 1 Ga at 3.22 Å", "Cl2": "2 In at 2.55 and 3.00 Å, 1 Ga at 3.01 Å and 1 Tl at 3.25 Å"}, "shortest_distances_of_other_pairs_Å": {"In–Ga": 3.83}, "lowest_mixture_of_other_formulas": [{"formula": "In7Cl9", "space_group": "Pa-3", "share_of_atoms": 0.457, "formation_energy_eV_per_atom": -1.137, "structure_is_from": "the Materials Project"}, {"formula": "TlGaCl3", "space_group": "P2_1/c", "share_of_atoms": 0.286, "formation_energy_eV_per_atom": -1.291, "structure_is_from": "Alexandria"}, {"formula": "TlGaCl4", "space_group": "Pnma", "share_of_atoms": 0.257, "formation_energy_eV_per_atom": -1.405, "structure_is_from": "the Materials Project"}], "energy_above_that_mixture_meV_per_atom": 104}, "notes_on_the_results": {"notes": ["The crystal's relaxation moved far from the starting structure.", "Through its 6 Cl, Tl shares a face with 1 In, edges with 3 In, and corners with 3 In and 6 Ga. Through its 6 Cl, In1 shares a face with 1 Tl, edges with 3 Ga, and corners with 3 Tl and 6 In (In–Cl–In 134 to 151°). Through its 6 Cl, In2 shares a face with 1 Ga, edges with 3 Tl, and corners with 6 In (In–Cl–In 134 to 151°) and 3 Ga. Through its 6 Cl, Ga shares a face with 1 In, edges with 3 In, and corners with 6 Tl and 3 In.", "No moments survive from a start with parallel spins.", "The band gap is indirect, from the zone-boundary point k = (0, 0.5, 1) to the zone-boundary point k = (0.5, 0, 0.5). The least direct gap lies at the zone-boundary point k = (0.5, 0, 0.5). Here k is in the reciprocal axes of the conventional cell."], "on_the_method": {"known_error": "On compounds with a large volume per atom in our tests, it missed measured formation enthalpies by 0.06 eV per atom and volumes by 1.7% on average. Its competing phases and elements may have used any of our builds. Put on one zero, their energies agreed within 0.13 meV per atom in nine of ten, but about one magnetic run in fifty ended in another state."}}, "run_times": {"relaxation_and_ground_state": ["The learned potential PET-MAD, first guess at the structure, which DFT may not use (10 atoms): 10 s on 4 vCPUs (AMD EPYC).", "Our DFT code, r²SCAN+rVV10 single point, 2 runs (10 atoms, 3×3×3 k-mesh): 4 s and 13 s (spin-polarised) on 4 vCPUs.", "Our DFT code, r²SCAN+rVV10 relaxation (10 atoms, 3×3×3 k-mesh, 17 steps): 30 s on 4 vCPUs (AMD EPYC).", "Our DFT code, r²SCAN+rVV10 relaxation, 2 runs (10 atoms, 2 steps): 5 s (50 k-points) and 9 s (5×5×5 k-mesh) on 16 vCPUs (Intel Xeon).", "Our DFT code, r²SCAN+rVV10 single point with band energies (10 atoms, 50 k-points, bands at 42 k-points): 6 s on 16 vCPUs (Intel Xeon).", "Our DFT code, r²SCAN+rVV10 single point with band energies (10 atoms, 50 k-points, bands at 14 k-points): 7 s on 4 vCPUs (AMD EPYC).", "Our DFT code, r²SCAN+rVV10+SOC single point with band energies (10 atoms, 3×3×3 k-mesh, bands at 9 k-points): 10 s on 16 vCPUs (Intel Xeon).", "Together these used 12 vCPU-minutes."]}}